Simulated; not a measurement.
{"formula": "Na3Tl3VBr8", "space_group": "R-3m", "property": "refractive index and optical absorption", "method": {"name": "r²SCAN+U+rVV10 by independent particles, moved to HSE06's gap, without excitons, local fields, phonons or spin–orbit coupling", "program": "dft", "known_error": "We have no test on magnets, and in our tests on 54 other crystals with direct gaps over 1.2 eV, it missed the refractive index measured below the gap by 3% on average."}, "notes": ["In a magnet one shift for all transitions is crude, and those within an ion's own shell, which colour many such crystals, are missing. If p, d or f levels of Tl form a band edge, spin–orbit coupling mixes them, which can brighten a weak or forbidden transition, though not one that parity forbids, and can shrink the spread between polarisations.", "Spin–orbit coupling, which is left out, narrows the band gap by an estimated 0.15 eV, and may move the onsets by as much.", "The onsets share the error of HSE06's gap. In our tests on 44 magnetic insulators of 3d metals, HSE06 missed the measured gap, mostly an edge of absorption, by 0.7 eV on average, and was usually too wide.", "The remaining notes are on the crystal's structure and ground state.", "In our tests on five chlorides and bromides, the gap in r²SCAN with a U was up to 1.5 eV too narrow.", "With spin–orbit coupling a gap in r²SCAN+U+rVV10 is usually too narrow, so it needn't be nearer the real one than the gap without.", "r²SCAN+U+rVV10 can choose the wrong magnetic order, or give one to a crystal that really has none."], "caution": "The crystal's structure or ground state is in some doubt; see the notes after the results.", "structure": {"cell": {"a": 8.411, "c": 23.015}, "sites": [["Na", "9d", 0.5, 0, 0.5], ["Tl", "9e", 0.5, 0, 0], ["V", "3b", 0, 0, 0.5], ["Br", "6c", 0, 0, 0.2378], ["Br", "18h", 0.153, 0.847, 0.566]], "relaxed_in": "r²SCAN+U+rVV10 (U = 1 eV on V)", "starting_structure": "a calculated one from the Alexandria database"}, "values": {"refractive_index_at_long_wavelengths": 1.91, "electronic_permittivity": 3.64, "refractive_index_at_589_nm": 1.96, "refractive_index_at_589_nm_by_polarisation": {"across c": 1.93, "along c": 2.03}, "birefringence_at_long_wavelengths": 0.092, "birefringence_at_589_nm": 0.106, "abbe_number": 22, "onset_of_direct_absorption_at_1_per_μm_eV": 4.46, "onset_above_band_gap_eV": 1.51, "onset_of_direct_absorption_at_10_per_μm_eV": 4.86, "direct_absorption_at_589_nm_per_μm": 0, "efficiency_of_an_ideal_solar_cell_0.5_μm_thick_by_direct_absorption_percent": 0.8}, "ground_state": {"method": "r²SCAN+U+rVV10", "program": "dft", "energy_above_hull_meV_per_atom": 42, "magnetic_order": "ferromagnetic", "kind_of_order_is_decided_in_this_method": false}, "notes_on_the_results": {"notes": ["Every transition is moved up by 0.69 eV, which makes the least direct gap 3.09 eV, as in HSE06. The band gap in HSE06 is 2.96 eV, and without phonons nothing is absorbed between the two.", "The transition across r²SCAN+U+rVV10's least direct gap, at Γ, is weak: its Kane energy 2|p|²/m is 0.18 eV, as a mean over polarisations (0.02 across c and 0.50 along c). That is summed over the 3 transitions within about 0.03 eV of the lowest. The first transition at that point whose mean Kane energy is 1 eV or more lies 1.86 eV higher.", "Direct absorption that is under 1 per μm, but can still matter in a thick piece, begins at the least direct gap of 3.09 eV.", "Some polarisation reaches 1 per μm at 4.42 eV, and at 4.51 eV all of them do, a spread of 0.09 eV. By axis, it is first reached at 4.42 eV across c and 4.51 eV along c.", "Up to 10 eV, the mean ε₂, smoothed by 0.1 eV, has peaks of 5.7 at 6.4 eV and 5.6 at 7.5 eV.", "Sunlight (AM1.5G) offers 2.1 mA/cm² above the band gap of 2.96 eV, of which a film 500 nm thick on a mirror, with no reflection at its front, absorbs 0.4 by direct transitions. With only the radiative loss of a perfect absorber with that gap, a film's efficiency would be 0.8%.", "The remaining notes are on the crystal's structure and ground state.", "The magnetic order is undecided, since the lowest states are too close to rank with confidence. The spins lie 8.4 Å or more apart and hardly couple, so they would be paramagnetic at all but the lowest temperatures."]}, "run_times": {"this_property": ["HSE06 single point with band energies (15 atoms, 16 k-points, bands at 2 k-points, spin-polarised): 56 s on 16 vCPUs (Intel Xeon).", "r²SCAN+U+rVV10 single point with independent-particle optics (15 atoms, 108 k-points, 156 bands, k·p interpolation between the k-points, spin-polarised): 66 s on 16 vCPUs (Intel Xeon).", "r²SCAN+U+rVV10 single point with independent-particle optics (15 atoms, 108 k-points, 1 k-point for the optics, 34 empty bands, spin-polarised): 38 s on 16 vCPUs (Intel Xeon).", "Together these used 43 vCPU-minutes."]}}